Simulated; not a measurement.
{"formula": "Sc6Zn5Sn", "space_group": "Cmmm", "property": "relaxed structure and formation energy", "method": {"name": "r²SCAN", "program": "dft", "known_error": "On alloys and other crystals with few anions or none in our tests, it missed measured formation enthalpies by 0.05 eV per atom and volumes by 1.5% on average. Its competing phases and elements may have used any of our builds. Put on one zero, their energies agreed within 0.13 meV per atom in nine of ten, but about one magnetic run in fifty ended in another state."}, "notes": ["A learned potential took the relaxation's first steps, and DFT finished it. No distortion of lower symmetry was looked for, except any that an order of spins or orbitals brings, so the crystal may be unstable against one.", "The values with spin–orbit coupling rest on a further run, with no atom moved. All the others leave it out.", "The hull is built from a list of measured and predicted phases of these elements, in the same method. Most of those were relaxed by a learned potential and then loosely by DFT, which in a few left the potential's cell as it was.", "In our tests the cohesive energies of 22 transition metals missed by 0.4 eV per atom on average, and a compound carries its elements' errors in proportion.", "The states at the Fermi level are averaged over about 0.1 eV.", "A label such as Sc1 counts that element's sites, in the structure's order.", "The formation energy is relative to hcp Sc (ferromagnetic in r²SCAN, unlike the real metal; the moments lower that metal by about 40 meV per Sc atom), hcp Zn and grey Sn.", "Our list of phases has no other structure of this formula, so none was compared.", "r²SCAN puts grey tin, the reference for Sn, about 0.1 eV per atom too far below white tin, the metal (against the real difference in Mehl et al., arXiv:2010.07168). So a metal's formation energy can be about 0.1 eV too high for each Sn atom, as our fit to measured intermetallics also finds, with a wide scatter. That changes its energy above the hull only where elemental Sn is a competing phase."], "structure": {"cell": {"a": 4.759, "b": 14.321, "c": 6.74}, "sites": [["Sc", "4k", 0, 0, 0.2396], ["Sc", "8n", 0, 0.3288, 0.2421], ["Zn", "2b", 0.5, 0, 0], ["Zn", "4i", 0, 0.1644, 0], ["Zn", "4j", 0, 0.1733, 0.5], ["Sn", "2c", 0.5, 0, 0.5]], "relaxed_in": "r²SCAN", "before_relaxation": {"source": "a calculated one from the Alexandria database", "space_group": "Cmmm", "cell": {"a": 4.785, "b": 14.38, "c": 6.781}, "sites": [["Sc", "4k", 0, 0, 0.2398], ["Sc", "8n", 0, 0.3288, 0.2421], ["Zn", "2b", 0.5, 0, 0], ["Zn", "4i", 0, 0.1643, 0], ["Zn", "4j", 0, 0.1726, 0.5], ["Sn", "2c", 0.5, 0, 0.5]]}}, "values": {"formation_energy_eV_per_atom": -0.451, "energy_above_hull_meV_per_atom": 33, "cohesive_energy_eV_per_atom": 3.35, "band_gap_eV": 0.0, "states_at_fermi_level_per_eV_per_atom": 0.77, "unenhanced_sommerfeld_coefficient_mJ_per_K2_per_mol_of_atoms": 1.82, "density_g_per_cm3": 5.17, "volume_Å3_per_atom": 19.14, "magnetic_order": "none", "formation_energy_with_spin_orbit_eV_per_atom": -0.452, "band_gap_with_spin_orbit_eV": 0.0, "states_at_fermi_level_with_spin_orbit_per_eV_per_atom": 0.77, "dimensions_of_bonding": 3, "is_polar": false, "nearest_neighbours_Å": {"Sc–Zn": 2.83, "Sc–Sn": 2.96}, "neighbours": {"Sc1": "6 Zn (2 at 2.85, 2 at 2.88 and 2 at 3.04 Å), 2 Sn at 2.96 Å and 6 Sc (1 at 3.23, 4 at 3.42 and 1 at 3.51 Å)", "Sc2": "7 Zn at 2.83 to 2.95 Å, 1 Sn at 3.01 Å and 6 Sc at 3.26 to 3.48 Å", "Zn1": "8 Sc (4 at 2.88 and 4 at 2.94 Å), 4 Zn at 3.35 Å and 2 Sn at 3.37 Å", "Zn2": "8 Sc (2 at 2.85, 2 at 2.86 and 4 at 2.89 Å) [cube]", "Zn3": "8 Sc (2 at 2.83, 4 at 2.95 and 2 at 3.04 Å), 4 Zn (2 at 3.24 and 2 at 3.37 Å) and 2 Sn at 3.44 Å", "Sn": "8 Sc (4 at 2.96 and 4 at 3.01 Å) and 6 Zn (2 at 3.37 and 4 at 3.44 Å)"}, "lowest_mixture_of_other_formulas": [{"formula": "ScZn", "space_group": "Pm-3m", "share_of_atoms": 0.611, "formation_energy_eV_per_atom": -0.407, "structure_is_from": "the Materials Project"}, {"formula": "Sc5Sn3", "space_group": "P6_3/mcm", "share_of_atoms": 0.222, "formation_energy_eV_per_atom": -0.753, "structure_is_from": "the Materials Project"}, {"formula": "ScZn2", "space_group": "P6/mmm", "share_of_atoms": 0.167, "formation_energy_eV_per_atom": -0.407, "structure_is_by_analogy": true}], "energy_above_that_mixture_meV_per_atom": 33}, "notes_on_the_results": {"notes": ["No lower state came from starting with parallel or opposed spins."]}, "run_times": {"relaxation_and_ground_state": ["The learned potential PET-MAD, first guess at the structure, which DFT may not use (12 atoms): 13 s on 4 vCPUs (AMD EPYC).", "r²SCAN single point, 3 runs (12 atoms): from 11 s (192 k-points, light settings) to 39 s (48 k-points, spin-polarised) on 4 vCPUs (AMD EPYC), summing to 75 s.", "r²SCAN single point, 9 runs (spin-polarised, light settings): from 9 s (12 atoms, 192 k-points) to 33 s (24 atoms, 96 k-points) on 16 vCPUs, summing to 2.4 min.", "r²SCAN relaxation (12 atoms, 160 k-points, 5 steps): 12 s on 16 vCPUs (AMD EPYC).", "r²SCAN single point with band energies (12 atoms, 192 k-points, bands at 190 k-points): 12 s on 16 vCPUs (AMD EPYC).", "r²SCAN single point with density of states (12 atoms, 72 k-points, 576-point k-mesh for the density of states): 10 s on 16 vCPUs (AMD EPYC).", "r²SCAN+SOC single point with density of states (12 atoms, 72 k-points, 576-point k-mesh for the density of states): 27 s on 16 vCPUs (AMD EPYC).", "Together these used 61 vCPU-minutes."]}}